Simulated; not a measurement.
{"step": "AlCl3* + RhCl3* → AlCl4* + RhCl2*", "face": "RhAl(110)", "about": "Part of a network of reactions for the thermal atomic layer deposition of RhAl on itself. The slab was cut from the crystal at rev-vdW-DF2's lattice (a = 2.990 Å), and is 6.4 Å thick, with its lowest 50% of atoms held and Al and Rh outermost. In rev-vdW-DF2 it had the lowest surface energy of 8 endings of 5 low-index faces that aren't polar, each in its smallest cell, at chemical potentials midway between those of the film's equilibria with its two neighbouring solids. In rev-vdW-DF2's tests of this slab with Cl, CO and an adatom, a finer k-mesh than the energies' moved an energy of adsorption by up to 0.04 eV (2.3%), a wider cell (where the site was the same) by 0.009 eV (0.5%), and more held layers by 0.06 eV (3.7%), where the percentages are of those energies' mean size.", "method": "Plane-wave PAW DFT in our DFT code. rev-vdW-DF2 made the structures and vibrations, from starts that learned potentials proposed, and r²SCAN+rVV10, optB88-vdW and RPBE are single points on those structures. optB88-vdW is close kin to rev-vdW-DF2, so their agreement shows little, and RPBE has no dispersion, so it binds large fragments too weakly. A star marks what is adsorbed. Each fragment is alone in its cell on a clean face, where a film that grows is crowded and rough. Energies are electronic, with no zero-point energy unless they say so. The slab is Al32Rh32, with its lowest 32 atoms held, in a cell of 1.01 nm² by 25 Å, with a dipole correction. Its k-mesh is 2×2 shifted for structures and 3×3 for energies, which are extrapolated from a Gaussian smearing of 0.2 eV. Each energy had a search for lower electronic states. rev-vdW-DF2's also tested for a magnet, and the other methods have spin only where it found one. Wavenumbers are with the slab held still, so by the reduced mass the stretch of a bond to one of its atoms is too low, by up to about half where that atom is much the lighter. Reactants and products are each at their lowest found, and apart, from runs that aren't among those timed here. For a metal complex that any cycle doses, a whole silane, H2, O2, O3 and N2O, that is only among the forms in which it lands from the gas. Atoms count as bonded within 1.22 times the sum of their covalent radii plus 0.1 Å, and hollows of different stacking aren't told apart.", "search": "The learned potential PET-MAD began 36 scans and 80 guesses with the bonds half made, and refined the lowest, which it also tried at 24 other places. Another learned potential climbed from 32 copies of the lowest tops. DFT tried 1 of the lowest paths, and a lower one may exist. Moves between sites and conformers are taken to be faster than the step. One calculator jumped between all these structures, which is the likely cause of any warning on its trajectory's energy.", "known_errors": ["Against 15 barriers of small molecules on Ru, Rh, Ir and NiAl, derived from measurements (three are those of functionals that match molecular beams, one of them RPBE), the mean absolute error was 0.41 eV (46% of the mean size) in rev-vdW-DF2, 0.50 (55%) in r²SCAN+rVV10, 0.35 (39%) in optB88-vdW and 0.16 (18%) in RPBE. On average rev-vdW-DF2 put the 7 from the gas 0.56 eV (77%) too low, the 5 splittings on the surface 0.29 eV (31%) too low and the 3 recombinations 0.28 eV (22%) too high. In rev-vdW-DF2, 29 differences between them of over 0.2 eV (0.87 on average) were 58% off, and 86% had the right sign. So rev-vdW-DF2 missed our pass mark (0.2 eV and 25%, with differences under 50% off and 85% right in sign). RPBE met it. Trends between faces are barely tested. No measured case had a halogen, a precursor or a large ligand, or was on Mo or a silicide.", "In all 26 whole reactions that were checked against tabulated enthalpies (of metal halides, carbonyls and RuO₄), all four methods put the way from the gaseous precursor to the film too far uphill, by a mean 1.6 to 1.9 eV a molecule (47% to 57% of the mean size). Their spread doesn't show this error, and how it's shared among the steps is unknown.", "A random 162 steps were searched again on PET-MAD alone, about three times as hard and from another seed. In rev-vdW-DF2 its top was over 0.1 eV lower (about 14% of a typical barrier) in 24, and that much higher in 11. Only 10 of the lower ones were converged saddles that lead to the products, and those were at most 0.5 eV lower.", "As a test of the program alone, VASP made r²SCAN+rVV10 single points on the same structures for 1099 steps of smaller fragments without spin. Its barriers differed from our DFT code's by a mean 0.004 eV (0.6% of their mean size), and by at most 0.03."], "outcome": "The top is a saddle that was converged on DFT's forces, with a negative curvature along its mode. DFT relaxations from its two sides gave the structures before and after it. Those could stop at 0.05 eV/Å, so either may be a shelf and no true minimum. The Rh–Cl distance is already 3.12 Å in the minimum before this saddle, which is past what counts as a bond. ", "reaction_energy_eV": {"rev-vdW-DF2": -0.51, "r²SCAN+rVV10": -0.47, "optB88-vdW": -0.59, "RPBE": -0.68, "range": "0.21 eV, 37% of their mean size (0.12 eV without RPBE)", "signs": "agree"}, "rates": {"about": "By transition-state theory, at kT/h over the highest in free energy of the top and the two sides, with no tunnelling, diffusion or count of equivalent paths. Where two fragments meet, a constant is per site, and is to be multiplied by both coverages. The adsorbate's atoms vibrate harmonically on a rigid slab, with imaginary modes and those under 50 cm⁻¹ raised to that, which understates the entropy of what is loosely bound.", "°C": [200, 300, 400], "forward": {"rev-vdW-DF2_zero_point_change_to_the_top_eV": 0.0, "rev-vdW-DF2_prefactor_over_the_top_at_300_°C_per_s": "7.3e+11", "log10_rate_constant_per_s": {"rev-vdW-DF2": [11.9, 11.9, 11.9], "r²SCAN+rVV10": [9.8, 10.2, 10.4], "optB88-vdW": [12.3, 12.2, 12.1], "RPBE": [8.7, 9.2, 9.6], "range": [3.6, 3.0, 2.5], "range_without_RPBE": [2.5, 2.0, 1.7]}}, "backward": {"rev-vdW-DF2_zero_point_change_to_the_top_eV": -0.02, "rev-vdW-DF2_prefactor_over_the_top_at_300_°C_per_s": "1.7e+12", "log10_rate_constant_per_s": {"rev-vdW-DF2": [7.1, 8.0, 8.6], "r²SCAN+rVV10": [5.4, 6.6, 7.5], "optB88-vdW": [6.6, 7.6, 8.3], "RPBE": [2.0, 3.8, 5.1], "range": [5.1, 4.2, 3.5], "range_without_RPBE": [1.7, 1.4, 1.1]}}}, "in_rev-vdW-DF2": {"apart": {"AlCl3*": "Al to 1 Al and 1 Rh; Cl to 1 Rh; Cl to 1 Al", "RhCl3*": "Rh to 2 Al and 1 Rh; Cl to 1 Rh; Cl to 1 Al and 1 Rh (×2)", "AlCl4*": "Cl to 1 Rh (×2); Cl to 1 Al", "RhCl2*": "Rh to 2 Al and 2 Rh; Cl to 1 Rh (×2)"}, "along_the_path": {"before": {"eV_against_the_top_on_the_structures_mesh": -0.21, "parting_Rh5–Cl7_Å": 3.12, "forming_Al1–Cl7_Å": 3.44, "bonded": "Al to 1 Al and 2 Rh; Cl to 1 Rh (×2); Cl to 1 Al; Rh to 1 Al and 2 Rh; Cl to 1 Al and 1 Rh (×2)"}, "top": {"eV_against_the_top_on_the_structures_mesh": 0.0, "parting_Rh5–Cl7_Å": 3.34, "forming_Al1–Cl7_Å": 2.51, "bonded": "Al to 1 Al and 1 Rh; Cl to 1 Al and 1 Rh (×3); Cl to 1 Al; Rh to 1 Al and 2 Rh; Cl to 1 Rh"}, "after": {"eV_against_the_top_on_the_structures_mesh": -0.46, "parting_Rh5–Cl7_Å": 3.9, "forming_Al1–Cl7_Å": 2.27, "bonded": "Al to 2 Al and 1 Rh; Cl to 1 Al and 2 Rh; Cl to 1 Al and 1 Rh; Rh to 2 Al and 1 Rh; Cl to 1 Rh (×2); Cl to 1 Al"}}, "at_the_top": {"bonds_to_the_slab_Å": {"Al1–Rh(s)": [2.43], "Al1–Al(s)": [3.15], "Cl2–Rh(s)": [2.5], "Cl2–Al(s)": [2.52], "Cl4–Al(s)": [2.54], "Rh5–Al(s)": [2.34], "Rh5–Rh(s)": [2.63, 3.11], "Cl6–Rh(s)": [2.45], "Cl7–Al(s)": [2.51], "Cl7–Rh(s)": [2.59], "Cl8–Al(s)": [2.39], "Cl8–Rh(s)": [2.72]}, "own_bonds_Å": {"Al1–Cl2": 2.7, "Al1–Cl3": 2.13, "Al1–Cl4": 2.26, "Rh5–Cl6": 2.28, "Al1–Cl7": 2.51, "Rh5–Cl8": 2.33}, "bader_charge_e": -1.99, "bader_charges_e": {"Al1": 2.18, "Cl2": -0.67, "Cl3": -0.79, "Cl4": -0.82, "Rh5": -0.17, "Cl6": -0.41, "Cl7": -0.71, "Cl8": -0.59}, "work_function_eV": {"clean": 5.05, "with_it": 5.6}, "d_band_centre_of_the_bonded_atoms_when_clean_eV": -1.61, "largest_move_of_a_slab_atom_Å": 0.23, "wavenumbers_cm-1": "58i 43 47 60 69 81 84 107 115 123 131 133 150 165 167 187 196 203 227 232 267 310 357 511", "structure_Å": "Al1 0.00 0.00 2.16; Cl2 2.28 1.44 2.04; Cl3 0.84 -1.10 3.77; Cl4 -1.02 1.94 2.72; Rh5 -5.25 -2.46 1.90; Cl6 -5.31 -0.22 2.33; Cl7 -2.10 -1.38 2.10; Cl8 -4.82 -4.74 2.09; Al(s) -0.84 2.33 0.22; Rh(s) 0.08 -0.09 -0.27; Al(s) 2.61 -0.10 0.07; Rh(s) 1.71 2.36 -0.21; Al(s) -4.14 -2.57 -0.16; Rh(s) -5.14 -0.09 -0.11; Rh(s) -6.88 -2.50 -0.16; Al(s) -2.51 -0.07 0.00; Rh(s) -1.54 -2.55 -0.15; Al(s) -6.03 -4.95 0.05; Rh(s) -3.33 -5.08 -0.15"}}, "notes": ["Past the top further bonds part, to give AlCl3* + RhCl2* + Cl*, so the path doesn't end at the equation's products, and any backward rate follows only from detailed balance.", "In optB88-vdW the top lies below the reactants or the products, so the barrier is only the rise to the higher of those."], "run_times": ["a search for a fragment's poses with the learned potential PET-MAD (68 atoms): 468 s on 16 vCPUs (AMD EPYC).", "a search for a step's saddles with the learned potential PET-MAD (72 atoms): 2,081 s on 16 vCPUs (AMD EPYC).", "rev-vdW-DF2 search for a saddle and its ends in our DFT code, with the learned potential PET-MAD choosing the steps, 4 runs (72 atoms): 280 to 610 s each on 16 vCPUs (Intel Xeon).", "rev-vdW-DF2 relaxation of a slab in our DFT code (64 atoms): 21 s on 16 vCPUs (AMD EPYC).", "rev-vdW-DF2 single point on a slab in our DFT code, with a search for lower electronic states, 3 runs (64 to 72 atoms): 12 to 218 s each on 16 vCPUs (AMD EPYC).", "r²SCAN+rVV10 single point on a slab in our DFT code, with a search for lower electronic states, 2 runs (64 to 72 atoms): 72 to 88 s each on 16 vCPUs (AMD EPYC).", "optB88-vdW single point on a slab in our DFT code, with a search for lower electronic states, 2 runs (64 to 72 atoms): 21 to 33 s each on 16 vCPUs (AMD EPYC).", "RPBE single point on a slab in our DFT code, with a search for lower electronic states, 2 runs (64 to 72 atoms): 18 to 24 s each on 16 vCPUs (AMD EPYC).", "searches for saddles and their ends with a learned potential, and not DFT (72 atoms): 24 s on one shared H100.", "rev-vdW-DF2 force constants of an adsorbate by finite differences in our DFT code, 2 runs (72 atoms): 245 to 373 s each on 16 vCPUs (AMD EPYC)."]}